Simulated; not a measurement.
{"formula": "CsIO3", "space_group": "R3m", "property": "relaxed structure and ground state", "method": {"name": "vdW-DF-cx", "program": "VASP 6.6.1", "in_general": "The crystal is relaxed with density functional theory in VASP, a plane-wave PAW code, using vdW-DF-cx, a nonlocal van der Waals functional, with spin. DFT starts from a learned potential's guess (PET-MAD or PET-OMat) where that lies near the starting structure, and from the starting structure too where the guess goes far. A few collinear magnetic orders are tried wherever a moment survives, and the relaxation keeps the starting symmetry unless such an order lowers it. All this is at 0 K, for perfectly ordered crystals, without zero-point energy, spin–orbit coupling or a Hubbard U. VASP gives the energies, forces and stresses, and our own optimiser moves the atoms and the cell, with the stress corrected for the finite cutoff."}, "values": {"volume_Å3_per_atom": 19.71, "density_g_per_cm3": 5.19, "formation_energy_eV_per_atom": -1.06, "band_gap_eV": 2.78, "least_direct_gap_eV": 2.78, "magnetic_order": "none"}, "structure": {"cell": {"a": 6.525, "c": 8.02}, "sites": [["Cs", "3a", 0, 0, 0], ["I", "3a", 0, 0, 0.4805], ["O", "9b", 0.1433, 0.8567, 0.3734]], "relaxed_in": "vdW-DF-cx", "starting_structure": "a calculated one from the Open Quantum Materials Database", "before_relaxation": {"space_group": "R3m", "cell": {"a": 6.53, "c": 8.004}, "sites": [["Cs", "3a", 0, 0, 0], ["I", "3a", 0, 0, 0.4803], ["O", "9b", 0.1435, 0.8565, 0.373]]}}, "notes_on_the_results": {"notes": ["Relaxed CsIO₃: space group R3m, 5 atoms in the primitive cell, 19.71 Å³ per atom, 5.19 g/cm³", "Neighbours: Cs has 12 O (3 at 3.18, 6 at 3.29 and 3 at 3.40 Å) [CsO₁₂ cuboctahedron]. I has 3 O at 1.83 Å [IO₃ trigonal pyramid]. O has 1 I at 1.83 Å and 4 Cs (1 at 3.18, 2 at 3.29 and 1 at 3.40 Å).", "Formation energy: −1.060 eV per atom, from bcc Cs (space group Im-3m), solid I₂ (space group Cmce) and O₂ molecules.", "Magnetism: no moments survive from a start with parallel spins.", "Band gap (vdW-DF-cx): 2.78 eV, direct, at the zone-boundary point k = (0, 0, 1.5). Here k is in the reciprocal axes of the conventional cell."]}, "run_times": {"this_calculation": ["VASP, vdW-DF-cx single point, 2 runs (5 atoms): 19 s (54 k-points, spin-polarised, light settings) and 30 s (256 k-points) on 16 vCPUs.", "The learned potential PET-OMat, finite-difference Hessian to precondition DFT's relaxation (5 atoms): 8 s on 4 vCPUs (Intel Xeon).", "VASP, vdW-DF-cx relaxation (5 atoms, 54 k-points, 4 steps): 50 s on 16 vCPUs (AMD EPYC).", "VASP, vdW-DF-cx single point with band energies (5 atoms, 108 k-points, bands at 115 k-points): 44 s on 16 vCPUs (AMD EPYC).", "Together these used 39 vCPU-minutes."]}}